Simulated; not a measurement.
{"formula": "Cu6SnWS8", "space_group": "F-43m", "property": "vacancy", "of": {"defect": "Cu vacancy", "charge": 0}, "method": {"name": "r²SCAN supercell, relaxed in a fixed cell", "program": "dft", "known_error": "In 25 pure metals the vacancy's energy was 0.3 eV from the measured one on average and up to 1.1 eV off, and five vacancies other than O's in compounds with a gap were 0.2 to 1.1 eV too low; no alloy or metallic compound was checked, and of magnetic compounds only two oxides, whose O vacancies were 0.3 and 0.9 eV too high."}, "notes": ["It is in a supercell of 64 atoms that repeats every 10.8 Å.", "In the compound the chemical potential of Cu is at most its element's, and wherever it is lower, the vacancy costs less by as much.", "This functional tends to spread holes that may really be localised, with a distortion and a deep level, and no starting structure was made to localise a single one.", "Only the neutral defect was calculated, though in a crystal with a gap a charged one may cost less.", "The values leave out spin–orbit coupling.", "The remaining notes are on the crystal's structure and ground state.", "r²SCAN puts Cu's and Ag's filled d levels too high, so such a compound's gap is typically 0.6 to 1.1 eV too narrow, and can close."], "caution": "Some of these results are doubtful; see the notes after them.", "values": {"formation_energy_with_its_atom_put_in_its_element_eV": 0.92, "the_same_with_no_atom_moved_eV": 1.04, "element_as": "fcc Cu (space group Fm-3m)", "change_of_net_moment_muB": null}, "structure": {"cell": {"a": 10.808}, "sites": [["Cu", "24f", 0.2515, 0, 0], ["Sn", "4c", 0.25, 0.25, 0.25], ["W", "4a", 0, 0, 0], ["S", "16e", 0.3803, 0.3803, 0.3803], ["S", "16e", 0.8795, 0.8795, 0.8795]], "relaxed_in": "r²SCAN", "starting_structure": "a calculated one from the Materials Cloud three-dimensional crystals database, as copied in the data set Massive Atomic Diversity"}, "ground_state": {"method": "r²SCAN", "program": "dft", "energy_above_hull_meV_per_atom": 0, "magnetic_order": "none"}, "notes_on_the_results": {"notes": ["Relaxing moves the nearest atoms: 4 S by 0.02 Å inwards on average; 1 W by 0.03 Å inwards.", "It has no moment in this cell, where both spins share an odd number of electrons equally, though a lone vacancy would have at least one unpaired. The crystal's gap in r²SCAN is 0.77 eV, and the vacancy leaves 1.0 holes in the valence band or near it. Electrons or holes crowd the band of so small a cell, and an estimate of that, 0.04 eV, has been taken off the energy.", "A learned potential (PET-OMat) gave DFT its first guess, and found no other low minimum by pushing the atoms around this vacancy.", "The remaining notes are on the crystal's structure and ground state.", "Learned potentials relaxed some other structures of this formula and put them higher, and DFT didn't calculate them, so one may still be lower."]}, "run_times": {"this_property": ["The learned potential PET-OMat, relaxations of a supercell with a vacancy (63 atoms, 1 defect position): 57 s on 16 vCPUs (AMD EPYC).", "r²SCAN relaxation in a fixed cell, 2 runs (3×3×3 k-mesh): 54 s (64 atoms, 4 steps) and 58 s (63 atoms, 5 steps) on 16 vCPUs (AMD EPYC).", "r²SCAN single point, 4 runs (63 atoms): from 40 s (3×3×3 k-mesh) to 85 s (3×3×3 k-mesh, spin-polarised) on 16 vCPUs (AMD EPYC), summing to 4.1 min.", "r²SCAN single point (16 atoms, 108 k-points): 14 s on 4 vCPUs (AMD EPYC).", "Together these used 1.9 vCPU-hours.", "Its runs, timed or not, include those on the perfect crystal, but not any shared ones behind its element's energy."]}}